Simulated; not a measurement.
{"formula": "Rb2Na3ReO6", "space_group": "C2/m", "property": "point defect", "of": {"defect": "Pr on Na's site", "site": ["Na", "4h", 0, 0.1659, 0.5]}, "method": {"name": "r²SCAN supercell at one k-point, searched from several starting structures in PBEsol, corrected for its size, and set against HSE06's band edges, with the 4f electrons of Pr held in the core, as many as Pr³⁺ has", "program": "VASP 6.6.1, with our DFT code for the band edges and the permittivity, and pydefect 0.10.1 for the correction", "known_error": "This sort of defect wasn't checked systematically, but donors' levels deeper than 0.1 eV were 0.4 eV from measured ones on average, and anion vacancies' 0.6 eV; any level at which the 4f shell of Pr gains or loses an electron is missing, and so is any charge that needs one; formation energies were 0.5 eV off for Schottky and Frenkel pairs, nearly all in halides, and a like calculation of neutral oxygen vacancies was 0.8 eV off."}, "notes": ["Charges from +2 to 0 were calculated, in a supercell of 48 atoms whose images lie 9.6 Å apart. There, at one mean-value k-point, away from Γ, VASP relaxed eleven defect structures with PBEsol, and then, with r²SCAN, the best at each charge that the defect held. A relaxation stops, often at its first step in the second functional, once it is predicted to gain under 4 meV more in the first or 8 meV in the second, and that gain is counted. One that runs out of steps may have up to 50 meV left. The size correction (after Kumagai and Oba) uses a static permittivity of 10.0 to 17.6 by axis. Of two sites it is on the one that is lowest at a charge of +2, by 1.34 eV in PBEsol. Its other charges were started only there, and on another site its levels may differ.", "The 4f electrons of Pr are held in the core, so any band edge, level or trapping that they would bring is left out.", "The remaining notes are on the crystal's structure and ground state.", "The gap in r²SCAN is typically 20 to 30% too narrow, by our tests."], "caution": "Some of these results are doubtful; see the notes after them.", "structure": {"cell": {"a": 5.78, "b": 10.392, "c": 6.466, "beta": 115.15}, "sites": [["Rb", "4g", 0, 0.3251, 0], ["Na", "2a", 0, 0, 0], ["Na", "4h", 0, 0.1659, 0.5], ["Re", "2d", 0, 0.5, 0.5], ["O", "4i", 0.3033, 0, 0.6673], ["O", "8j", 0.2179, 0.371, 0.6952]], "relaxed_in": "r²SCAN", "starting_structure": "a calculated one from the Open Quantum Materials Database"}, "values": {"host_band_gap_eV": 3.54, "stable_charges": [2, 1, 0], "further_charges_may_be_stable": true, "transition_levels": [{"charges": "+2/+1", "above_valence_band_eV": 2.14, "below_conduction_band_eV": 1.4, "kind": "electron localised at the defect"}, {"charges": "+1/0", "above_valence_band_eV": null, "below_conduction_band_eV": null}], "formation_energy_with_fermi_level_at_valence_band_top_eV": {"+2": -4.9, "+1": -2.76, "0": null}, "formation_energy_with_fermi_level_in_mid_gap_eV": -1.36, "growth_for_these_energies": {"favours_the_defect": "most", "chemical_potentials_from_elements_at_0_K_eV": {"Pr": -4.22, "Na": -0.33}, "in_equilibrium_with": ["the phases into which the crystal would decompose, in its place", "solid Na₅ReO₆ from the Materials Project", "solid Rb₅ReO₆ (structure by analogy)", "solid RbPrO₂ from the Materials Project", "solid Rb₃ReO₄ (structure by analogy)"]}, "unpaired_electrons_outside_4f_shells": {"+2": 0, "+1": 1}, "capture_of_a_carrier": {"charge_before": 1, "captures": "hole", "zero_phonon_line_eV": 2.14, "relaxation_energy_eV": 0.94, "mean_phonon_energy_meV": 71, "huang_rhys_factor": 13.2, "classical_barrier_to_nonradiative_capture_eV": 0.39, "emission_peak_if_radiative_eV": 1.2, "emission_width_at_300_K_eV": 0.65}}, "ground_state": {"method": "r²SCAN", "program": "our DFT code", "energy_above_hull_meV_per_atom": 43, "magnetic_order": "none"}, "notes_on_the_results": {"notes": ["Aligned by the mean electrostatic potential, HSE06's valence-band top lies 0.73 eV below r²SCAN's, and its conduction-band bottom 0.31 eV above r²SCAN's, whose gap is 2.50 eV with the supercell's settings. These values leave out spin–orbit coupling, which narrows the ground state's gap by 0.05 eV. Unless it is said below, a deep level stays put while those edges move, so its depth changes by that edge's shift.", "At the level (+2/+1) the electron is localised on a single Re (one with 6 O neighbours). Its energy is taken from the orbital that it fills, in the distorted cell with that orbital empty, since r²SCAN would spread it out, and moves with the conduction-band bottom from r²SCAN to HSE06. The level (+1/0) isn't given: a further electron may well be held like the one before it, but this method can't show how deeply. It isn't known whether the defect can turn negative.", "At a charge of +2, it has 6 O at 2.35 to 2.42 Å, where Na had 6 O at 2.37 to 2.52 Å. At a charge of +1 the defect has the localised electron. 64% of its orbital is on one Re, with 25% in all on three O nearby. The Re's 6 bonds to O, of 1.86 to 2.00 Å, lengthen by between 0.00 and 0.11 Å.", "The competing phases have Pr only as trivalent, so a real phase with another valence could raise the defect's least cost. These energies put the crystal 43 meV per atom above its competing phases of other formulas, so it is taken as level with them, which narrows the chemical potentials' range or fixes them.", "At a charge of +1 the defect can capture a hole from the valence-band top, which frees 2.14 eV. The atoms then move, by 1.7 amu^½ Å in mass-weighted distance, and give 0.94 eV to phonons, so the emission peaks at 1.20 eV. Of that relaxation, 0.47 eV is the correction for the cell's size, mostly for the ions' polarisation beyond it. The motion and its forces are only those within the cell. By the forces that set off that motion, the phonons' mean energy is 71 meV, and so the Huang–Rhys factor is 13. That makes the band 0.61 eV wide at half its height in the cold, and 0.65 eV at 300 K. The two states' parabolas cross 0.39 eV up, which is the classical barrier to capture without light. Any error in HSE06's gap passes into these energies. Stiff modes rule the phonons' mean energy, so the Huang–Rhys factor is a lower bound. This isn't the light of a transition within Pr's own d or f shells, which wasn't calculated. The hole is taken from its band's edge, though by this method it first traps itself in this crystal, by 1.04 eV, which would lower the zero-phonon line by as much. In our tests in GaN, this method's emission peaks were 0.15 to 0.9 eV too low.", "These further numbers aren't settled. A state at a charge of 0 isn't counted, since this method can't put a further, loosely held electron on the same footing as the trapped first one. If it is counted, then by r²SCAN's own states, at +2, +1 and 0, without the trapped one, (+1/0) lies 0.19 eV inside the conduction band. A carrier in a wide orbital is counted from its band edge there, and moves with it from r²SCAN to HSE06. The energy of so spread an electron depends on the cell. At its one k-point, the perfect crystal's lowest empty level lies 0.03 eV above the conduction-band bottom.", "By this method an electron also traps itself in the perfect crystal, by 0.60 eV, so no more than the rest of its depth binds it to the defect.", "These numbers aren't settled, and are only for information. With the Fermi level at the valence-band top, the formation energy came out at 0.66 eV or less at a charge of 0. A bound isn't a run's energy, but that of the next charge with a weakly bound carrier added.", "O₂ is taken as no richer than at 1000 K and 1 bar, and all else is at 0 K. With the Fermi level less than 2.76 eV above the valence-band top its energy is below zero, so it would form until it had pushed the Fermi level back.", "Only the nearest neighbours are listed, so longer bonds may be left out. HSE06 often makes so wide a gap too narrow, by a few tenths of an eV or, in the widest, by over 2 eV, so levels may lie further from one edge or both than is given, and one just inside the true gap may be missed. The edges' error also passes into the formation energies of charged states, and of those with a shallow or localised carrier."]}, "run_times": {"this_property": ["Our DFT code, r²SCAN single point (12 atoms, 4×4×4 k-mesh): 11 s on 4 vCPUs (Intel Xeon).", "Our DFT code, HSE06 single point (12 atoms, 4×4×4 k-mesh): 22 s on 16 vCPUs (AMD EPYC).", "Our DFT code, r²SCAN single point with band energies (12 atoms, 5×5×5 k-mesh, bands at 4 k-points): 13 s on 4 vCPUs (Intel Xeon).", "Our DFT code, r²SCAN DFPT Γ-point phonons, permittivity and Born charges with their ground state (12 atoms, 100 k-points, further k-points of its own for the field's response): 41 s on 16 vCPUs (Intel Xeon).", "pydefect, finite-size charge corrections, 15 runs: 2 to 3 s each on 4 vCPUs, summing to 32 s.", "Its runs, timed or not, include those on the perfect crystal, and any on an element, but not those behind its hull of competing phases."]}}